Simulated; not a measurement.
{"formula": "CaRh2Si2", "space_group": "I4/mmm", "property": "plasma frequency and Fermi velocity", "method": {"name": "r²SCAN", "program": "The DFT code and BoltzTraP2 26.3.1", "known_error": "In our tests on 28 metals, its plasma frequencies missed the measured ones by 13% in the median and were mostly too high, most of all in the magnets Fe and FeSn, at 1.7 and 2.6 times the measured."}, "notes": ["BoltzTraP2 interpolated the bands from 264 irreducible k-points. The sums over the Fermi surface are at 300 K, without spin–orbit coupling. The plasma frequency is Drude's, unscreened. All electrons are taken to have one mean free path λ, which isn't calculated. Correlations that make electrons heavier are left out."], "structure": {"cell": {"a": 4.074, "c": 10.001}, "sites": [["Ca", "2a", 0, 0, 0], ["Rh", "4d", 0, 0.5, 0.25], ["Si", "4e", 0, 0, 0.3727]], "relaxed_in": "r²SCAN", "starting_structure": "a calculated one from the Materials Project"}, "values": {"plasma_frequency_eV": 4.64, "rms_fermi_velocity_1e5_m_per_s": 7.01, "resistivity_times_mean_free_path_1e-16_ohm_m2": 16.4, "lowest_plasma_frequency_eV": 4.18, "highest_plasma_frequency_eV": 5.45, "resistivity_times_mean_free_path_along_best_axis_1e-16_ohm_m2": 13.2, "resistivity_times_mean_free_path_along_worst_axis_1e-16_ohm_m2": 18.7}, "ground_state": {"method": "r²SCAN", "program": "dft", "energy_above_hull_meV_per_atom": 0, "magnetic_order": "none"}, "notes_on_the_results": {"notes": ["The plasma frequency is 4.18 eV in the ab plane and 5.45 along c, with a root mean square of 4.64.", "The resistivity times λ is 18.7 × 10⁻¹⁶ Ω m² in the ab plane and 13.2 along c, with a harmonic mean of 16.4."]}, "run_times": {"this_property": ["r²SCAN single point with band energies, 3 runs (5 atoms, 512 k-points): from 5 s (bands at 89 k-points) to 14 s (bands at 264 k-points) on 4 vCPUs, summing to 29 s.", "BoltzTraP2, band interpolation and Boltzmann transport, 2 runs (5 atoms, 4 bands): 8 s (89 irreducible k-points) and 9 s (264 irreducible k-points) on 4 vCPUs (Intel Xeon).", "Together these used 3.1 vCPU-minutes."]}}